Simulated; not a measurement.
{"formula": "YMnAl", "space_group": "Imma", "property": "magnetocrystalline anisotropy and orbital moments", "method": {"name": "r²SCAN with spin–orbit coupling, in the projected form, by second variation, summed by tetrahedra, without the spins' canting", "program": "dft", "known_error": "On 20 ferromagnetic metals in our tests, given their measured structures and orders, it had the measured easy direction for 16 and the anisotropy constant within a factor of two for 10, but another order can reverse its sign. r²SCAN has no unique form for spins that can tilt. On 60 random magnets with small cells, in the DFT code but with smearing, older PAW data and coarser k-meshes, the spin–orbit part in its multicollinear form, which we trust less, differed from the projected form's by a median of 21%, and had the other sign for 6."}, "notes": ["These values belong to the calculated collinear order, which may well not be the real one, and another order would have others.", "The anisotropy is for 0 K, and includes the dipolar energy. We haven't tested the orbital moments against measurements.", "The remaining notes are on the crystal's structure and ground state.", "r²SCAN can give a metal moments that are too large, or that the real one lacks, and can choose the wrong order.", "r²SCAN's large moments on Mn made several metals' volumes over 5% too large in our tests."], "values": {"anisotropy_constant_MJ_per_m3": 0.2, "anisotropy_energy_meV_per_magnetic_atom": 0.074, "easy_axis": "c", "hard_axis": "a", "direction_is_clear_of_the_k_point_error": true, "orbital_moments_μB": {"spins along c": {"Mn": 0.005}, "spins along b": {"Mn": 0.003}}}, "structure": {"cell": {"a": 5.469, "b": 5.651, "c": 7.823}, "sites": [["Y", "4e", 0, 0.25, 0.6238], ["Mn", "4c", 0.25, 0.25, 0.25], ["Al", "4a", 0, 0, 0]], "relaxed_in": "r²SCAN", "starting_structure": "a calculated one from the Materials Project"}, "ground_state": {"method": "r²SCAN", "program": "dft", "energy_above_hull_meV_per_atom": 0, "magnetic_order": "antiferromagnetic"}, "notes_on_the_results": {"notes": ["In the calculated order, spins are opposed in all of the Mn–Mn pairs at 2.73 Å. The real crystal's pattern can be another.", "Spin–orbit coupling is added to the collinear state by second variation. In r²SCAN the spin moments within atomic spheres are Mn ±3.82 μB.", "The easiest direction is c. Spins along b cost 0.074 meV per magnetic atom more, and along a, the hardest, 0.163. The barrier between the first two is K = 0.196 MJ/m³, to within about 0.015 from the k-points and how they are summed.", "In meV per magnetic atom, the energy along b less that along c is made of +0.069 from spin–orbit coupling in second variation with smearing, +0.003 from removing the smearing and +0.002 from the dipolar fields between the atoms (without a sample's shape). Half the change in each element's spin–orbit energy is Y +0.052, Mn +0.014, Al +0.002. That splits what two elements cause together equally between them, and would add up to the first part if second order were exact.", "Orbital moments are means over a site's atoms, projected on orthogonalised (Löwdin) atomic orbitals, in second variation, and positive where parallel to the atom's spin.", "The dipolar part is summed over the spin density of the run without spin–orbit coupling. It leaves out each atom's field on itself, taking an atom to be all the points that lie nearest to it. With touching spheres as the atoms, it would be +0.003 meV per magnetic atom, in place of +0.002.", "In its projected form, r²SCAN sees the spin density only along the direction that is being tested, so a tilt of the spins away from that direction has no exchange field. Symmetry lets the spins cant when they lie along some of these directions. The projected form leaves out the energy of that canting, which can exceed the whole anisotropy, and reverse its sign.", "The finest k-mesh has 2,744 points. The directions' energies are summed on it by tetrahedra, which have no smearing but converge more slowly with the k-mesh. The density, the spin and orbital moments and the elements' shares have a Gaussian smearing of 0.1 eV. The PAW data and the cutoff, of 528 eV, are the defaults of the DFT code."]}, "run_times": {"this_property": ["r²SCAN single point (6 atoms, 7×7×7 k-mesh, spin-polarised): 52 s on 4 vCPUs (Intel Xeon).", "NumPy and SciPy, dipolar sum over the spin density: 7 s on 4 vCPUs (Intel Xeon).", "r²SCAN single point with force-theorem magnetic anisotropy, continued from the converged state (6 atoms, 7×7×7 k-mesh, 14×14×14 k-mesh for the non-self-consistent bands, spin-polarised): 6.1 min on 4 vCPUs (Intel Xeon).", "Together these used 28 vCPU-minutes."]}}